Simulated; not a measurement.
{"formula": "CsSiB3O7", "space_group": "Pna2_1", "property": "refractive index and optical absorption", "method": {"name": "r²SCAN by independent particles, moved to HSE06's gap, without excitons, local fields, phonons or spin–orbit coupling", "program": "dft", "known_error": "In our tests on 54 crystals with direct gaps over 1.2 eV, it missed the refractive index measured below the gap by 3% on average, while Abbe numbers were about a quarter too high, and absorption near the edge was often only half the measured."}, "notes": ["The onsets share the error of HSE06's gap. In our tests on 19 crystals other than halides to which it gave over 6 eV, HSE06 missed the measured gap, mostly an edge of absorption, by 0.65 eV on average, and was usually too narrow.", "The remaining notes are on the crystal's structure and ground state.", "The gap in r²SCAN is typically 20 to 30% too narrow, by our tests."], "values": {"refractive_index_at_long_wavelengths": 1.55, "electronic_permittivity": 2.41, "refractive_index_at_589_nm": 1.56, "refractive_index_at_589_nm_by_polarisation": {"along a": 1.54, "along b": 1.57, "along c": 1.57}, "birefringence_at_long_wavelengths": 0.028, "birefringence_at_589_nm": 0.029, "abbe_number": 82, "onset_of_direct_absorption_at_1_per_μm_eV": 8.04, "onset_above_band_gap_eV": 0.72, "onset_of_direct_absorption_at_10_per_μm_eV": 8.75, "direct_absorption_at_589_nm_per_μm": 0, "efficiency_of_an_ideal_solar_cell_0.5_μm_thick_by_direct_absorption_percent": 0.0}, "structure": {"cell": {"a": 9.286, "b": 10.051, "c": 6.953}, "sites": [["Cs", "4a", 0.0094, 0.181, 0], ["Si", "4a", 0.2347, 0.3874, 0.4859], ["B", "4a", 0.0423, 0.7084, 0.9571], ["B", "4a", 0.1608, 0.5527, 0.1867], ["B", "4a", 0.178, 0.5068, 0.8496], ["O", "4a", 0.0811, 0.6615, 0.151], ["O", "4a", 0.0953, 0.6127, 0.8083], ["O", "4a", 0.1073, 0.8385, 0.9222], ["O", "4a", 0.1133, 0.2777, 0.441], ["O", "4a", 0.2009, 0.5272, 0.3727], ["O", "4a", 0.2073, 0.47, 0.0395], ["O", "4a", 0.2407, 0.4266, 0.7144]], "relaxed_in": "r²SCAN", "starting_structure": "a measured one from the Crystallography Open Database"}, "ground_state": {"method": "r²SCAN", "program": "dft", "energy_above_hull_meV_per_atom": 0, "magnetic_order": "none"}, "notes_on_the_results": {"notes": ["Every transition is moved up by 1.09 eV, which makes the least direct gap 7.32 eV, as in HSE06. That is also its band gap.", "The transition across r²SCAN's least direct gap, at Γ, is forbidden or nearly so: its Kane energy 2|p|²/m is under 0.01 eV. The first transition at that point whose mean Kane energy is 1 eV or more lies 1.28 eV higher.", "Direct absorption that is under 1 per μm, but can still matter in a thick piece, begins at the least direct gap of 7.32 eV.", "Some polarisation reaches 1 per μm at 7.96 eV, and at 8.41 eV all of them do, a spread of 0.45 eV. By axis, it is first reached at 8.24 eV along a, 8.41 eV along b and 7.96 eV along c.", "Up to 14 eV, the mean ε₂, smoothed by 0.1 eV, has a peak of 2.2 at 10.3 eV."]}, "run_times": {"this_property": ["HSE06 single point with band energies (48 atoms, 12 k-points, bands at 6 k-points): 35 s on 32 vCPUs (AMD EPYC).", "r²SCAN single point with independent-particle optics (48 atoms, 24 k-points, 12-point k-mesh for the optics, 278 bands, k·p interpolation between the k-points): 2.7 min on 4 vCPUs (AMD EPYC).", "r²SCAN single point with independent-particle optics (48 atoms, 24 k-points, 1 k-point for the optics, 97 empty bands): 33 s on 16 vCPUs (AMD EPYC).", "Together these used 38 vCPU-minutes."]}}